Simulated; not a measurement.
{"material": "P-6m2 NbN(10-10) on Pm-3m ScPt₃(100)", "family": "joints between two conductors", "design": {"substrate": "ScPt3", "film": "NbN P-6m2", "fit": 1}, "method": "One abrupt interface between two stoichiometric slabs in vacuum, at 0 K, with the film strained to the substrate. Indices are on the axes of each space group's standard setting. Each crystal was relaxed beforehand in r²SCAN+rVV10 in VASP. The learned potential PET-MAD ranked its faces and endings, and with D3 chose the arrangement, and but for magnetic metals and some other magnets set the film's thinning and inner displacements and each slab's far face, which DFT holds as they are. r²SCAN+rVV10 in our DFT code (PAW, 480 eV, dipole correction) relaxed up to 6 Å on each side of the interface, and the same atoms of each slab alone, for up to three pairs of endings. The values are those of the pair with the highest work of separation less the cost of its two cuts, which is the potential's less what the bare slabs gain in DFT.", "check_against_measurements": {"summary": "The works were compared with published values for 30 pairs. The 6 pairs of solid elements, whose values rest on estimated surface energies, were 0.27 J/m² off (root mean square), but the 24 of a metal on a carbide, nitride or boride, mostly measured as liquid drops and then raised by 28% (the median by which the solid metals' calculated surface energies exceed their liquids' measured surface tensions), were 1.3 J/m² too high on average, and their differences hardly beat predicting none (1.15 against 1.26 J/m²). The work functions of 41 faces, nearly all of elements, were 0.31 eV off, and 0.11 eV too low on average. Works between other compounds, and the distance, are unchecked. About a fifth of the library was added after this comparison: most of its magnets, ordered alloys and semimetals, every crystal of over 24 atoms, and those with Pr, Nd or a noble gas.", "properties": {"work of separation": {"bar": "missed, with an error in a change of 1.18 J/m², against a bar of 0.45 and 1.44 for predicting no change", "least_change_taken_as_resolved": "1.45 J/m²"}, "contact potential": {"bar": "missed, with an error in a change of 0.41 eV, against a bar of 0.30 and 0.82 for predicting no change", "least_change_taken_as_resolved": "0.45 eV"}}}, "warnings": ["Nothing tests how far the two crystals would react in time, or whether this interface could be grown. Other faces, endings or oxygen contents can give very different values."], "substrate": {"formula": "ScPt3", "space_group": "Pm-3m", "lattice_lengths_A": [3.973, 3.973, 3.973], "face": "(100)", "cells_in_the_ending": 1, "outer_planes_before_relaxing": "ScPt, Pt₂ at 2.0 Å", "on_the_relaxed_bare_face": "each element's outermost atom lies at a depth of 0.0 Å for Sc and 0.0 Å for Pt", "bare_work_function_eV": 4.65}, "film": {"formula": "NbN", "space_group": "P-6m2", "lattice_lengths_A": [2.948, 2.948, 2.873], "face": "(10-10)", "cells_in_the_ending": 1, "outer_planes_before_relaxing": "N, Nb at 0.9 Å, N at 2.6 Å", "on_the_relaxed_bare_face": "each element's outermost atom lies at a depth of 0.0 Å for N and 0.6 Å for Nb", "note": "The lattice lengths are the unstrained crystal's, and the bare levels the strained film's.", "bare_work_function_eV": 5.45}, "fit": "2 cells of NbN(10-10) on 1 of ScPt₃(100), with [1-21-3] along [010], in 15.8 Å² and 32 atoms; the film is strained by −2.2% and −4.7% in the plane and +2.0% along its normal", "values": {"work_of_separation_J_per_m2": 3.31, "shortest_distance_across_A": 2.04, "contact_potential_eV": 0.8}, "standard_errors": {}, "definitions": {"work_of_separation_J_per_m2": "The energy to part the interface into two relaxed slabs, with the film still strained.", "shortest_distance_across_A": "The shortest distance between an atom of the substrate and one of the film.", "contact_potential_eV": "The film's work function less the substrate's, on the bare faces that join."}, "search": ["the learned potential PET-MAD, with D3's dispersion, relaxed 32 placings of 2 pairs of endings, and has a work of separation of 3.40 J/m² for this one", "ScPt₃ ends, before relaxing and in one cell of its face, in ScPt, Pt₂ at 2.0 Å", "NbN ends, before relaxing and in one cell of its face, in N, Nb at 0.9 Å, N at 2.6 Å"], "other_endings": ["in the same DFT with ScPt₃ ending in Pt₂, ScPt at 2.0 Å, which ranks 0.85 J/m² behind: contact potential +0.20 eV and work of separation 2.48 J/m², with a bare work function of 5.26 eV for ScPt₃ and N–Pt nearest across (its joined cell's furthest atom, of N, moved 0.21 Å)"], "bonding": "shortest distance across 2.04 Å (N–Pt, the film's atom first); contacts within 1.17 times their covalent radii and 0.7 Å of both atoms' shortest: N–Pt 6.3 per nm² at 2.04 Å, N–Sc 6.3 per nm² at 2.12 Å", "structure": {"cell_A": [[3.973, 0.0, 0.0], [0.0, 3.973, 0.0], [0.0, 0.0, 38.4]], "symbols": "Pt Pt Sc Pt Pt Pt Sc Pt Pt Pt Sc Pt Nb N Nb N Nb N Nb N Nb N Nb N Nb N Nb N Nb N Nb N", "substrate_atoms": 12, "positions_from_the_learned_potential_A": [[3.97, 1.99, 7.69], [1.99, 3.97, 7.69], [0.0, 3.97, 9.54], [1.99, 1.99, 9.61], [3.97, 1.99, 11.57], [1.99, 3.97, 11.57], [0.0, 3.97, 13.52], [1.99, 1.99, 13.54], [0.0, 1.99, 15.52], [1.99, 0.0, 15.52], [0.01, 0.0, 17.46], [1.98, 1.99, 17.5], [2.01, 0.01, 30.71], [0.02, 0.0, 29.79], [1.01, 1.0, 28.11], [3.0, 1.0, 27.22], [2.01, 0.0, 25.5], [0.02, 0.0, 24.61], [1.01, 0.99, 22.89], [3.0, 0.99, 22.01], [0.02, 1.99, 20.28], [0.02, 0.0, 19.56], [0.02, 1.99, 30.71], [2.0, 1.99, 29.79], [3.0, 2.98, 28.11], [1.01, 2.98, 27.22], [0.02, 1.99, 25.5], [2.01, 1.99, 24.61], [3.0, 2.98, 22.89], [1.02, 2.98, 22.01], [2.01, 3.97, 20.28], [2.01, 1.99, 19.55]], "relaxed_positions_A": [[3.97, 1.99, 7.69], [1.99, 3.97, 7.69], [0.0, 3.97, 9.54], [1.99, 1.99, 9.61], [3.97, 1.99, 11.57], [1.99, 3.97, 11.57], [0.0, 3.97, 13.54], [1.99, 1.99, 13.53], [0.0, 1.99, 15.52], [1.99, -0.0, 15.52], [0.01, -0.0, 17.46], [1.99, 1.99, 17.55], [2.0, 0.01, 30.71], [0.01, 0.0, 29.79], [1.0, 0.99, 28.1], [2.99, 1.0, 27.21], [2.0, 0.0, 25.49], [0.01, -0.0, 24.61], [1.0, 0.99, 22.89], [2.99, 0.99, 22.0], [0.01, 1.99, 20.28], [0.01, -0.0, 19.58], [0.01, 1.99, 30.71], [2.0, 1.99, 29.79], [2.99, 2.98, 28.1], [1.0, 2.98, 27.21], [0.01, 1.99, 25.49], [2.0, 1.99, 24.61], [2.99, 2.98, 22.89], [1.01, 2.98, 22.0], [2.0, 3.97, 20.28], [2.0, 1.99, 19.59]], "largest_force_eV_per_A": 0.015}, "run_times": ["structure search with the learned potential PET-MAD and D3 (32 atoms): 116 s on 16 vCPUs (AMD EPYC).", "r²SCAN+rVV10 relaxation of a slab in our DFT code, 5 runs (12 to 32 atoms): 16 to 220 s each on 16 vCPUs (AMD EPYC, Intel Xeon).", "r²SCAN+rVV10 single point of a slab in our DFT code, 5 runs (12 to 32 atoms): 12 to 175 s each on 16 vCPUs (AMD EPYC, Intel Xeon)."]}